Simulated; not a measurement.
{"formula": "La5YGa6", "space_group": "Cmmm", "property": "electric field gradients and quadrupole couplings", "method": {"name": "r²SCAN", "program": "dft", "known_error": "In our tests on 74 crystals, 83 quadrupole couplings of various elements lay typically 10% from the measured ones, and within 25% four times in five, though small ones can be far off."}, "caution": "Some of these results are doubtful; see the notes after them.", "values": {"sites": null}, "structure": {"cell": {"a": 5.279, "b": 15.885, "c": 7.469}, "sites": [["La", "2a", 0, 0, 0], ["La", "4i", 0, 0.3274, 0], ["La", "4j", 0, 0.3338, 0.5], ["Y", "2d", 0, 0, 0.5], ["Ga", "4l", 0, 0.5, 0.2566], ["Ga", "8n", 0, 0.1606, 0.2582]], "relaxed_in": "r²SCAN", "starting_structure": "a calculated one from the Alexandria database"}, "ground_state": {"method": "r²SCAN", "program": "dft", "energy_above_hull_meV_per_atom": 78, "magnetic_order": "none"}, "notes_on_the_results": {"notes": ["The gradients are for atoms at rest. Vzz is the tensor's principal value of largest size, in 10²¹ V/m², and η its asymmetry. C_Q is the size of eQVzz/h, for ⁶⁹Ga, which has spin 3/2 and Q = +171 mb (Stone, IAEA, INDC(NDS)-0833, 2021). A site's number counts its element's sites in the structure's order. None is given as a value, since a gradient at Ga didn't settle.", "The gradient at Ga1 didn't settle, since its Vzz of about +0.39 changes by 0.11 on a coarser mesh of k-points.", "At Ga2, Vzz = −1.13 along its bonds to La and Y and η = 0.68, so ⁶⁹Ga has C_Q = 4.68 MHz and its NQR line at 2.51 MHz. A coarser mesh of k-points changes it by 10%.", "By Löwdin's projections, Ga2's p orbital along the axis of Vzz holds 0.75 electrons, and the two across it 0.70 each on average. These counts move charge from anions to cations, so they compare only between sites with like neighbours, and to about 0.03 electron. In our tests an imbalance of under 0.2 electron followed the gradient poorly.", "Vzz at other sites: La1 +3.09, La2 +1.61, La3 +2.34, Y −1.35 (with η = 0.90, so of unsure sign).", "At another element's site that isn't called unsure, a coarser mesh of k-points may change the gradient by up to a quarter, or by 0.04 × 10²¹ V/m² where it is small."]}, "run_times": {"this_property": ["r²SCAN single point with electric field gradients, 2 runs (12 atoms): 13 s (320 k-points) and 24 s (576 k-points) on 16 vCPUs (AMD EPYC).", "r²SCAN single point (12 atoms, 320 k-points): 19 s on 16 vCPUs (AMD EPYC).", "Together these used 15 vCPU-minutes."]}}